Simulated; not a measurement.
{"formula": "Ag3AuSeS", "space_group": "I2_13", "property": "spin–orbit splittings at the band edges", "method": {"name": "r²SCAN with spin–orbit coupling", "program": "dft", "known_error": "In our tests on 11 semiconductors with no atom heavier than tellurium, r²SCAN's split-off energies were typically 5% under the measured ones (in Carrier and Wei, arXiv:cond-mat/0403409), while its gaps are usually too narrow, and its spin splittings have had only one test against measurement (Sakano et al., arXiv:1205.3005)."}, "notes": ["The bands, and so the gap, were made self-consistent with spin–orbit coupling, with no atom moved.", "Coordinates of k are in the reciprocal axes of the conventional cell.", "The remaining notes are on the crystal's structure and ground state.", "r²SCAN puts Cu's and Ag's filled d levels too high, so such a compound's gap is typically 0.6 to 1.1 eV too narrow, and can close."], "caution": "Some of these results are doubtful; see the notes after them.", "structure": {"cell": {"a": 9.905}, "sites": [["Ag", "12b", 0.3694, 0, 0.25], ["Ag", "12b", 0.8633, 0, 0.25], ["Au", "8a", 0.1245, 0.1245, 0.1245], ["Se", "8a", 0.4808, 0.4808, 0.4808], ["S", "8a", 0.2622, 0.2622, 0.2622]], "relaxed_in": "r²SCAN", "starting_structure": "a calculated one from the Materials Project"}, "values": {"r²SCAN_gap_without_the_coupling_eV": 0.49, "r²SCAN_gap_with_the_coupling_eV": 0.5, "valence_top_at": "near k = (0.08, 0, 0)", "conduction_bottom_at": "Γ", "valence_spin_splitting_meV": 19, "conduction_spin_splitting_meV": 0, "conduction_spin_splitting_coefficient_α_eV_Å": 0.07}, "ground_state": {"method": "r²SCAN", "program": "dft", "energy_above_hull_meV_per_atom": 5, "magnetic_order": "none"}, "notes_on_the_results": {"notes": ["r²SCAN's gap with the coupling, 0.50 eV, is well under HSE06's with spin–orbit coupling, 1.02, which can make the spin splittings many times too large.", "Without the coupling, neither edge is a threefold level that lies clear of the other bands, so no split-off energy is given.", "Spins at the valence edge: the band's two branches lie 19 meV apart. The edge lies 0.049 Å⁻¹ from Γ, where time reversal makes them meet, and 7.0 meV higher than the band there. At Γ the level is fourfold, or nearly, so no one linear coefficient describes it. In the directions that were tried, a step of 0.004 Å⁻¹ parts the two levels nearest the gap as an α of up to 0.11 eV Å would, which doesn't count.", "Spins at the conduction edge: the band's two branches lie within 1 meV of each other. Near Γ they part by 2αk, with a linear coefficient α of 0.07 eV Å in every direction. The spins point towards the point or away from it, in a radial pattern. Their component along any one axis makes up at most 33% of their squared length, with each direction of k weighted by its splitting squared. Rashba's pattern makes up 0% of the spins' squared length, with the same weights."]}, "run_times": {"this_property": ["r²SCAN+SOC single point with band energies (24 atoms, 32 k-points, with a search for the band edges over many further k-points): 2.4 min on 16 vCPUs (AMD EPYC)."]}}